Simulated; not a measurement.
{"formula": "La3SnN", "space_group": "P6_3/mmc", "property": "Bader charges", "method": {"name": "r²SCAN+rVV10, with Bader's analysis of the density", "program": "our DFT code", "known_error": "In our tests on over 100 crystals, our DFT code's and VASP's mean charges of an element differed by 0.01 e in the median, and by about 0.3 e at most, in perchlorates, where our DFT code's match a calculation with all the electrons."}, "notes": ["A Bader charge is not an oxidation state: in a salt it's usually smaller, and in an alloy it also counts how the atoms share the space.", "Our own script averages the atoms' charges, and gives any maximum of the density on a bond between two like atoms of a non-metal or metalloid to those atoms.", "Electrons between the atoms, as in an electride, count as an atom's unless the density has a maximum there.", "The values leave out spin–orbit coupling."], "caution": "The crystal's structure or ground state is in some doubt; see the notes after the results.", "values": {"mean_charges_e": {"La": 1.25, "Sn": -2.01, "N": -1.75}, "mean_basin_volumes_Å3": {"La": 24.7, "Sn": 44.6, "N": 13.9}}, "structure": {"cell": {"a": 7.119, "c": 6.04}, "sites": [["La", "6h", 0.835, 0.67, 0.25], ["Sn", "2c", "1/3", "2/3", 0.25], ["N", "2a", 0, 0, 0]], "relaxed_in": "r²SCAN+rVV10", "starting_structure": "a calculated one from the Alexandria database"}, "ground_state": {"method": "r²SCAN+rVV10", "program": "our DFT code", "energy_above_hull_meV_per_atom": 35, "magnetic_order": "ferromagnetic", "kind_of_order_is_decided_in_this_method": false}, "notes_on_the_results": {"notes": ["The remaining notes are on the crystal's structure and ground state.", "The crystal lies 35 meV per atom above another structure of this formula, one from the Materials Project in space group Pm-3m.", "DFT often gives a metal weak moments that the real one lacks, so this one's may not be real."]}, "run_times": {"this_property": ["Our DFT code, r²SCAN+rVV10 single point with Bader charges (10 atoms, 392 k-points, spin-polarised): 36 s on 16 vCPUs (AMD EPYC)."]}}